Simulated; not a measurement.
{"formula": "Cu3GaF8", "space_group": "P2_1", "property": "Bader charges", "method": {"name": "r²SCAN+U (U = 3 eV on Cu), with Bader's analysis of the density", "program": "our DFT code", "known_error": "In our tests on over 100 crystals, our DFT code's and VASP's mean charges of an element differed by 0.01 e in the median, and by about 0.3 e at most, in perchlorates, where our DFT code's match a calculation with all the electrons."}, "notes": ["Sites are numbered by element in the order of the structure's list, and are given only where an element's atoms differ by 0.05 e or more.", "A Bader charge is not an oxidation state: in a salt it's usually smaller, and in an alloy it also counts how the atoms share the space.", "Our own script averages the atoms' charges, and gives any maximum of the density on a bond between two like atoms of a non-metal or metalloid to those atoms.", "The remaining notes are on the crystal's structure and ground state.", "In our tests on five chlorides and bromides, the gap in r²SCAN with a U was up to 1.5 eV too narrow. We have tested no fluoride, whose gap may be several eV too narrow.", "r²SCAN+U can choose the wrong magnetic order, or give one to a crystal that really has none.", "With a U, an order of the d orbitals can distort a crystal far more than it really does."], "caution": "The crystal's structure or ground state is in some doubt; see the notes after the results.", "values": {"mean_charges_e": {"Cu": 1.25, "Ga": 2.19, "F": -0.74}, "charges_of_unlike_sites_e": {"Cu1": 0.98, "Cu2": 1.38, "Cu3": 1.38, "F1": -0.77, "F2": -0.74, "F3": -0.74, "F4": -0.72, "F5": -0.72, "F6": -0.75, "F7": -0.74, "F8": -0.76}, "mean_basin_volumes_Å3": {"Cu": 10.4, "Ga": 6.5, "F": 13.3}}, "structure": {"cell": {"a": 4.651, "b": 10.126, "c": 6.109, "beta": 92.67}, "sites": [["Cu", "2a", 0.2075, 0, 0.2683], ["Cu", "2a", 0.2649, 0.2812, 0.4872], ["Cu", "2a", 0.2842, 0.5491, 0.2453], ["Ga", "2a", 0.27, 0.281, 0.9889], ["F", "2a", 0.0086, 0.2192, 0.7695], ["F", "2a", 0.0624, 0.2052, 0.2201], ["F", "2a", 0.0638, 0.446, 0.9978], ["F", "2a", 0.0775, 0.45, 0.4599], ["F", "2a", 0.4512, 0.113, 0.5107], ["F", "2a", 0.4826, 0.3508, 0.7513], ["F", "2a", 0.4849, 0.123, 0.9775], ["F", "2a", 0.4886, 0.8544, 0.7924]], "relaxed_in": "r²SCAN+U (U = 3 eV on Cu)", "starting_structure": "a calculated one from the Alexandria database"}, "ground_state": {"method": "r²SCAN+U", "program": "our DFT code", "energy_above_hull_meV_per_atom": 67, "magnetic_order": "ferromagnetic", "kind_of_order_is_decided_in_this_method": false}, "notes_on_the_results": {"notes": ["The remaining notes are on the crystal's structure and ground state.", "The crystal's relaxation began in space group C222 with 12 atoms in the primitive cell, and didn't keep that symmetry.", "The lowest calculated mixture of competing phases rests on the fitted energy of Cu, with which that metal's compounds are usually off by 0.1 eV for each of its atoms, and seldom by over 0.3. Alloys and other metal-rich compounds of Cu are left out in r²SCAN+U, and one of them might lower the mixture.", "The magnetic order is undecided, since an order that lay near or below parallel spins in rougher runs has no final run on this structure."]}, "run_times": {"this_property": ["Our DFT code, r²SCAN+U single point with Bader charges (48 atoms, 150 k-points, spin-polarised): 16 min on 16 vCPUs (AMD EPYC)."]}}